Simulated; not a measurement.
{"formula": "Hf5Mn4Ni", "space_group": "P4/mmm", "property": "plasma frequency and Fermi velocity", "method": {"name": "r²SCAN", "program": "The DFT code and BoltzTraP2 26.3.1", "known_error": "In our tests on 28 metals, its plasma frequencies missed the measured ones by 13% in the median and were mostly too high, most of all in the magnets Fe and FeSn, at 1.7 and 2.6 times the measured."}, "notes": ["BoltzTraP2 interpolated the bands from 1155 irreducible k-points. The sums over the Fermi surface are at 300 K, without spin–orbit coupling. The plasma frequency is Drude's, unscreened. All electrons are taken to have one mean free path λ, which isn't calculated. Correlations that make electrons heavier are left out.", "These are the figures of the magnetic order that is given, and can change much with that order.", "The remaining notes are on the crystal's structure and ground state.", "r²SCAN can give a metal moments that are too large, or that the real one lacks, and can choose the wrong order.", "r²SCAN's large moments on Mn made several metals' volumes over 5% too large in our tests."], "caution": "The crystal's structure or ground state is in some doubt; see the notes after the results.", "structure": {"cell": {"a": 3.169, "c": 16.518}, "sites": [["Hf", "1a", 0, 0, 0], ["Hf", "2g", 0, 0, 0.2191], ["Hf", "2g", 0, 0, 0.4033], ["Mn", "2h", 0.5, 0.5, 0.1115], ["Mn", "2h", 0.5, 0.5, 0.313], ["Ni", "1d", 0.5, 0.5, 0.5]], "relaxed_in": "r²SCAN", "starting_structure": "a calculated one from the Alexandria database"}, "values": {"plasma_frequency_eV": 3.09, "rms_fermi_velocity_1e5_m_per_s": 3.12, "resistivity_times_mean_free_path_1e-16_ohm_m2": 17.2, "lowest_plasma_frequency_eV": 1.0, "highest_plasma_frequency_eV": 3.72, "resistivity_times_mean_free_path_along_best_axis_1e-16_ohm_m2": 11.9, "resistivity_times_mean_free_path_along_worst_axis_1e-16_ohm_m2": 136}, "ground_state": {"method": "r²SCAN", "program": "dft", "energy_above_hull_meV_per_atom": 110, "magnetic_order": "antiferromagnetic", "kind_of_order_is_decided_in_this_method": false}, "notes_on_the_results": {"notes": ["The plasma frequency is 3.72 eV in the ab plane and 1.00 along c, with a root mean square of 3.09. On their own k-mesh, these sums have 0.62 states per eV and atom at the Fermi level.", "The resistivity times λ is 11.9 × 10⁻¹⁶ Ω m² in the ab plane and 136 along c, with a harmonic mean of 17.2.", "The remaining notes are on the crystal's structure and ground state.", "The magnetic order is undecided, since the lowest states are too close to rank with confidence."]}, "run_times": {"this_property": ["r²SCAN single point with band energies, 13 runs (20 atoms, 256 k-points, spin-polarised): from 42 s (bands at 42 k-points) to 3.5 min (bands at 240 k-points) on 16 vCPUs, summing to 25 min.", "BoltzTraP2, band interpolation and Boltzmann transport, 5 runs (20 atoms, 46 bands): from 6 s (42 irreducible k-points) to 23 s (1,155 irreducible k-points) on 4 vCPUs (AMD EPYC), summing to 52 s.", "Together these used 6.9 vCPU-hours."]}}